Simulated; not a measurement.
{"formula": "LaNi2Al5", "space_group": "Immm", "property": "surface energy and work function", "of": {"face": "(1 0 3)", "termination": "Ni, with LaAl5 at 0.74 Å beneath it as cut"}, "method": {"name": "r²SCAN on a slab", "program": "dft", "known_error": "In our r²SCAN tests, work functions were 0.2 eV too low on average and up to 0.7 (37 faces of 16 crystals), and five elements' mean surface energies within 21% of measurement; compounds' are untested."}, "notes": ["The slab has no spin, so any moment that Ni would take up at the face is left out.", "The surface stress is rough: in our test on one face of a metal, it went from 0.8 to 1.9 N/m with the mesh and the thickness.", "The cut breaks 14.8 Al–Al (2.78 to 3.11 Å), 14.8 La–Al (3.35 to 3.53 Å), 11.1 Ni–Al (2.27 to 2.51 Å), 3.7 La–Ni (3.25 Å) and 1.8 La–La (4.01 Å) bonds per nm², for the two new faces together.", "The slab is bare and stoichiometric. A learned potential (PET-OMat) chose its cut and starting positions, from which r²SCAN relaxed it. A reconstruction may have been missed, and no other thickness was tried."], "values": {"surface_energy_J_per_m2": 1.44, "work_function_eV": 4.09, "tensile_surface_stress_averaged_over_directions_N_per_m": 0.6, "outer_atoms_move_out_from_slab_middle_A": {"Ni": -0.45}}, "structure": {"cell": {"a": 4.01, "b": 7.014, "c": 9.668}, "sites": [["La", "2a", 0, 0, 0], ["Ni", "4j", 0.5, 0, 0.2648], ["Al", "2d", 0.5, 0, 0.5], ["Al", "8l", 0, 0.1889, 0.3389]], "relaxed_in": "r²SCAN", "starting_structure": "a calculated one from the Materials Project", "slab": {"atoms": 40, "thickness_A": 12.6, "surface_cell": {"a": 7.01, "b": 8.48, "gamma": 114.4}}}, "ground_state": {"method": "r²SCAN", "program": "dft", "energy_above_hull_meV_per_atom": 0, "magnetic_order": "none"}, "run_times": {"this_property": ["The learned potential PET-OMat, first guess at the structure, which DFT may not use (8 atoms): 11 s on 4 vCPUs (AMD EPYC).", "The learned potential PET-OMat, screening and relaxations of candidate slabs, 3 runs (at most 112 atoms): from 24 s (1 face) to 3.1 min (13 faces) on 16 vCPUs (AMD EPYC), summing to 4.2 min.", "r²SCAN relaxation in a fixed cell, 4 runs (cell with vacuum): from 39 s (48 atoms, 24 k-points, 4 steps) to 53 s (48 atoms, 36 k-points, 5 steps) on 16 vCPUs (AMD EPYC), summing to 3.0 min.", "r²SCAN single point, 8 runs: from 14 s (8 atoms, 1,664 k-points) to 76 s (24 atoms, 196 k-points, cell with vacuum) on 16 vCPUs (AMD EPYC), summing to 5.6 min.", "Together these used 3.4 vCPU-hours.", "These runs were for 4 cuts of its faces together."]}}